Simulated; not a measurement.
{"formula": "CaMnTa2N4", "space_group": "Cmcm", "property": "band gap", "method": {"name": "HSE06, without phonons or spin–orbit coupling", "program": "dft", "known_error": "In our tests HSE06 left no gap in two magnets that are measured to have one of about 1 eV or more."}, "notes": ["The calculation keeps the crystal's symmetry, so it could miss a gap that needs orbitals or charges to order, or atoms to pair.", "The remaining notes are on the crystal's structure and ground state.", "A non-collinear magnetic order, of which none was calculated, may be lower.", "r²SCAN can give a metal moments that are too large, or that the real one lacks, and can choose the wrong order."], "caution": "The crystal's structure or ground state is in some doubt; see the notes after the results.", "structure": {"cell": {"a": 3.126, "b": 10.697, "c": 10.907}, "sites": [["Ca", "4c", 0, 0.1036, 0.25], ["Mn", "4c", 0, 0.8349, 0.25], ["Ta", "8f", 0, 0.3701, 0.0482], ["N", "4a", 0, 0, 0], ["N", "4c", 0, 0.4399, 0.25], ["N", "8f", 0, 0.2716, 0.609]], "relaxed_in": "r²SCAN", "starting_structure": "a calculated one from the Alexandria database"}, "values": {"band_gap_eV": 0.0}, "ground_state": {"method": "r²SCAN", "program": "dft", "energy_above_hull_meV_per_atom": 95, "band_gap_eV": 0.0, "band_gap_with_spin_orbit_eV": 0.0, "magnetic_order": "antiferromagnetic"}, "notes_on_the_results": {"notes": ["The valence and conduction bands overlap, by at least 0.08 eV.", "The remaining notes are on the crystal's structure and ground state.", "In its magnetic order, a distortion strains the crystal by up to 0.2% and shifts atoms by up to 0.05 Å, which is averaged out in the structure that is given.", "The ground state's bands, in r²SCAN, touch or overlap only slightly, and that functional can close a real gap."]}, "run_times": {"this_property": ["HSE06 single point with band energies (32 atoms, 40 k-points, bands at 7 k-points, spin-polarised): 77 s on 32 vCPUs (AMD EPYC).", "PBEsol+U single point, 2 runs (32 atoms, 8 k-points, spin-polarised): 14 to 17 s each on 4 vCPUs (AMD EPYC).", "PBEsol+U search for the lowest filling of the orbitals (32 atoms, 8 k-points, spin-polarised, light settings): 8.6 min on 4 vCPUs (AMD EPYC).", "HSE06 single point with band energies (32 atoms, 40 k-points, bands at 7 k-points, spin-polarised): 14 min on 32 vCPUs (AMD EPYC).", "Together these used 8.5 vCPU-hours."]}}